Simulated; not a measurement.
{"formula": "LiInTe2", "space_group": "I-42d", "property": "relaxed structure and ground state", "method": {"name": "optB88-vdW", "program": "VASP 6.6.1", "in_general": "The crystal is relaxed with density functional theory in VASP, a plane-wave PAW code, using optB88-vdW, a nonlocal van der Waals functional, with spin. DFT starts from a learned potential's guess (PET-MAD or PET-OMat) where that lies near the starting structure, and from the starting structure too where the guess goes far. A few collinear magnetic orders are tried wherever a moment survives, and the relaxation keeps the starting symmetry unless such an order lowers it. All this is at 0 K, for perfectly ordered crystals, without zero-point energy, spin–orbit coupling or a Hubbard U. VASP gives the energies, forces and stresses, and our own optimiser moves the atoms and the cell, with the stress corrected for the finite cutoff.", "caveats": ["Spin–orbit coupling, which is left out, may narrow this gap. In our tests on 257 tellurides, pooled over methods from PBE and r²SCAN to hybrids and G₀W₀, it took 0.2 eV off the gap in the median, and up to 0.6."]}, "structure": {"cell": {"a": 6.501, "c": 12.785}, "sites": [["Li", "4a", 0, 0, 0], ["In", "4b", 0, 0, 0.5], ["Te", "8d", 0.2402, 0.25, 0.125]], "relaxed_in": "optB88-vdW", "starting_structure": "a calculated one from the Materials Project", "before_relaxation": {"space_group": "I-42d", "cell": {"a": 6.487, "c": 12.648}, "sites": [["Li", "4a", 0, 0, 0], ["In", "4b", 0, 0, 0.5], ["Te", "8d", 0.2435, 0.25, 0.125]]}}, "values": {"volume_Å3_per_atom": 33.77, "density_g_per_cm3": 4.63, "formation_energy_eV_per_atom": -0.637, "band_gap_eV": 1.31, "least_direct_gap_eV": 1.31, "magnetic_order": "none"}, "notes_on_the_results": {"notes": ["Relaxed LiInTe₂: space group I-42d, 8 atoms in the primitive cell, 33.77 Å³ per atom, 4.63 g/cm³", "Neighbours: Li has 4 Te at 2.76 Å [LiTe₄ tetrahedron]. In has 4 Te at 2.84 Å [InTe₄ tetrahedron]. Te has 2 Li at 2.76 Å and 2 In at 2.84 Å.", "Formation energy: −0.637 eV per atom, from bcc Li (space group Im-3m), tetragonal In (space group I4/mmm) and trigonal Te (space group P3_121).", "Magnetism: no moments survive from a start with parallel spins.", "Band gap (optB88-vdW): 1.31 eV, direct, at Γ. Spin–orbit coupling, which is left out, may narrow this gap. In our tests on 257 tellurides, pooled over methods from PBE and r²SCAN to hybrids and G₀W₀, it took 0.2 eV off the gap in the median, and up to 0.6."]}, "run_times": {"this_calculation": ["VASP, optB88-vdW single point, 2 runs (8 atoms): 30 s (16 k-points, spin-polarised, light settings) and 41 s (75 k-points) on 16 vCPUs (AMD EPYC).", "The learned potential PET-OMat, finite-difference Hessian to precondition DFT's relaxation (8 atoms): 7 s on 4 vCPUs (Intel Xeon).", "VASP, optB88-vdW relaxation (8 atoms, 16 k-points, 3 steps): 73 s on 16 vCPUs (AMD EPYC).", "VASP, optB88-vdW single point with band energies (8 atoms, 32 k-points, bands at 42 k-points): 61 s on 16 vCPUs (AMD EPYC).", "Together these used 55 vCPU-minutes."]}}